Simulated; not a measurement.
{"step": "N–H + H′₂ → N–H′ + HH′", "site": "a dangling bond on N, backed by two Si", "place": "2.7 Å into the amorphous Si₃N₄ from interface 1, the Ga face, (0001), of GaN under Si₃N₄", "stack": "Si₃N₄ on the polar faces of GaN", "series": ["the step X–H + H′₂ → X–H′ + HH′ (X is the site's own atom), at the dangling bonds in a stack of Si₃N₄ on the polar faces of GaN"], "model": "The clean cell has 292 atoms and is 11.5 × 11.5 Å in the plane. It repeats 12 Å of GaN and 11 Å of amorphous Si₃N₄, with no vacuum. In the plane the GaN has r²SCAN's lattice constant (a = 3.184 Å). The film is one small network of about 3.0 g/cm³, which stands in for the glass. 10% of its atoms are H, which its band edges and permittivity leave out. Interface 1 has 13 Ga–N bonds to the film. Interface 2 has seven N–Si bonds to the film, with three threefold N atoms left unbonded to it. Both faces' bonding was chosen by counting electrons, to fill every bond and to offset the crystal's polarisation. In r²SCAN the highest filled level, which lies mostly on N in the film, is 0.4 eV over the channel's valence edge. The cell has one twofold N atom, five fourfold N atoms and one fivefold Si atom. The cell is one of 48 networks that were annealed by switching bonds under a model of springs, with 21 H atoms on chosen sorts of site. The learned potential PET-MAD relaxed the lowest, and r²SCAN chose among eight for a low energy, a clean gap, a small field in the channel and a usual density. The cell was aged until 47 anneals and pushes with PET-MAD proposed nothing that r²SCAN put 0.01 eV lower. r²SCAN then relaxed its atoms and its period. A real interface has many local structures, and this is only one.", "method": "Plane-wave PAW DFT in our DFT code, with waves that fade out about a cutoff of 510 eV and end at 561, the one k-point (¼, ¼, ¼) and 0.01 eV of Gaussian smearing. A model of springs sketched routes for this step, with its possible partners and the sides from which they meet. PET-MAD and another learned potential followed those, and proposed 1 route. The meta-GGA r²SCAN took a single point at each one's top, and relaxed the ends of each, with all atoms free in a fixed lattice. It ran a climbing-image nudged elastic band of five inner images on 1 of them. That path's top came before one of its bonds broke, so it was run again for the part in which that breaks, which is the part given. The screened hybrid HSE06 then relaxed that route's ends and band again. The values in the double range-separated hybrid HISS are single points on HSE06's structures. The values in r²SCAN+rVV10 and the GGA RPBE are single points on r²SCAN's structures. The periodic images of each stage's fitted dipole are removed by this study's own model of layered dielectrics. Every functional's start, top and end were solved with a search for lower electronic states. This is one step at one site of one model, and another mechanism can be lower. The energies have no vibrations, tunnelling or temperature.", "known_errors": "Against 10 measured activation energies of H₂'s reaction with dangling bonds and of the H's loss, with zero-point terms, HSE06 was 0.35 eV off on average (16% of their size). That missed our marks, but beat predicting no change between like cases. The others' mean misses were: HISS 0.36 eV (17%), r²SCAN 0.39 eV (18%). At the Si and Ge of a channel, its barriers counted from H₂ in the gas were on average 0.33 eV too low (21%), and its energies to free an H atom 0.48 eV too high (18%). Some of the measured barriers count from H₂ dissolved in the oxide, which could move that first error by 0.1 eV (6%) either way. Those are all in Si, SiGe, SiC or SiO₂, and no other material's, passivant's or step's energy was checked. In 162 cases drawn at random, a wider search from another seed found a top over 0.1 eV lower in r²SCAN for 11, by up to 1.05 eV (65% of its barrier). In 124 cases, VASP's r²SCAN barrier on the same structures differed by 0.01 eV on average (0.9%).", "notes": ["In HSE06 the path passes a well of at least 0.27 eV, so it is more than one step, and only one of its tops was climbed.", "This is only the part of a route in which H294–H295 breaks, and its start is a well on that route. "], "conventions": "The reaction energy is the end's less the start's. Each is this route's own local minimum, with the reactants or the products side by side, and their lowest form can lie well under it. Atoms keep their numbers in the clean stack, but for added ones and the site's own H, which follow those, and z runs across the layers. Each near atom is given in one periodic image, so a bond may cross the cell's edge. An IAO charge is an atom's charge in our DFT code's intrinsic atomic orbitals.", "bonds_in_HSE06": {"broken": ["N185–H293", "H294–H295"], "formed": ["N185–H294", "H293–H295"]}, "barrier_eV": {"HSE06": 1.3, "HISS": 1.42, "r²SCAN": 1.27, "r²SCAN+rVV10": 1.26, "RPBE": 1.23}, "reverse_barrier_eV": {"HSE06": 1.3, "HISS": 1.42, "r²SCAN": 1.27, "r²SCAN+rVV10": 1.26, "RPBE": 1.23}, "reaction_energy_eV": {"HSE06": 0.0, "HISS": 0.0, "r²SCAN": 0.0, "r²SCAN+rVV10": 0.0, "RPBE": 0.0}, "eV over the neutral passivated site alone and H₂ in the gas": {"start": {"HSE06": 0.89, "HISS": 0.91, "r²SCAN": 0.82, "r²SCAN+rVV10": 0.7, "RPBE": 1.17}, "top": {"HSE06": 2.19, "HISS": 2.33, "r²SCAN": 2.09, "r²SCAN+rVV10": 1.96, "RPBE": 2.4}, "end": {"HSE06": 0.89, "HISS": 0.91, "r²SCAN": 0.82, "r²SCAN+rVV10": 0.7, "RPBE": 1.17}}, "agreement_of_the_functionals": {"spread_of_the_barrier": "0.19 eV, or 15% of HSE06's barrier", "all_give_the_reaction_energy_one_sign": true}, "paths": {"HSE06": {"distance_along_it_angstrom": [0.0, 1.6, 3.53, 4.89, 6.45, 7.54, 8.92], "uncorrected_energy_eV": [0.0, 0.92, 1.3, 0.27, 0.54, 0.14, 0.0], "lengths_angstrom": {"N185–H293": [1.02, 2.04, 2.35, 2.41, 2.41, 2.55, 2.66], "N185–H294": [2.66, 2.71, 1.42, 1.02, 1.02, 1.02, 1.02], "H293–H295": [2.24, 1.87, 1.56, 1.53, 1.62, 1.48, 0.75], "H294–H295": [0.75, 0.75, 0.91, 1.51, 2.13, 2.63, 2.24]}}, "r²SCAN": {"distance_along_it_angstrom": [0.0, 1.31, 2.34, 3.76, 4.69, 6.37, 7.81], "uncorrected_energy_eV": [0.0, 0.99, 0.94, 1.27, 0.59, 0.11, 0.0], "lengths_angstrom": {"N185–H293": [1.02, 1.47, 2.17, 2.36, 2.41, 2.5, 2.67], "N185–H294": [2.67, 2.67, 2.29, 1.43, 1.02, 1.02, 1.02], "H293–H295": [2.23, 2.13, 1.73, 1.56, 1.52, 1.56, 0.75], "H294–H295": [0.75, 0.75, 0.75, 0.9, 1.81, 2.67, 2.24]}}}, "hydrogen's_vibrations_in_r²SCAN": {"moving_atoms_with_all_others_held": ["H293", "H294", "H295"], "harmonic_modes_per_cm": {"start": [351, 572, 655, 667, 770, 796, 1227, 3220, 4242], "top": ["500i", 711, 994, 1035, 1072, 1372, 1416, 2081, 3103], "end": [361, 576, 655, 668, 773, 797, 1227, 3219, 4238]}, "zero_point_energy_to_add_eV": {"barrier": {"H": -0.044, "D": -0.031}, "reverse_barrier": {"H": -0.045, "D": -0.032}, "reaction_energy": {"H": 0.001, "D": 0.001}}}, "rates": {"about": "Estimates as (kT/h) exp(−barrier/kT), with any zero-point term above, and with no entropy or tunnelling. They are for atoms that already lie as at that end, so the supply of a reactant isn't in them. A barrier under 0.15 eV has none, nor has a path with no top between its ends, or an end that is held or that lies over a dip. The isotope ratio is from the harmonic partition functions of the modes above. An error of 0.1 eV is a factor of 18 at 125 °C, and of 6 at 400 °C.", "forward at 125 °C": {"log10_per_second": {"HSE06": -3.0, "HISS": -4.5, "r²SCAN": -2.6, "r²SCAN+rVV10": -2.5, "RPBE": -2.1}, "spread_in_decades": 2.4, "rate_over_that_with_D_for_every_moving_H": 2.3}, "forward at 400 °C": {"log10_per_second": {"HSE06": 3.7, "HISS": 2.8, "r²SCAN": 4.0, "r²SCAN+rVV10": 4.0, "RPBE": 4.3}, "spread_in_decades": 1.5, "rate_over_that_with_D_for_every_moving_H": 2.1}, "reverse at 125 °C": {"log10_per_second": {"HSE06": -3.0, "HISS": -4.5, "r²SCAN": -2.6, "r²SCAN+rVV10": -2.5, "RPBE": -2.1}, "spread_in_decades": 2.4, "rate_over_that_with_D_for_every_moving_H": 2.3}, "reverse at 400 °C": {"log10_per_second": {"HSE06": 3.8, "HISS": 2.9, "r²SCAN": 4.0, "r²SCAN+rVV10": 4.1, "RPBE": 4.3}, "spread_in_decades": 1.4, "rate_over_that_with_D_for_every_moving_H": 2.1}}, "electrons_in_HSE06": {"gap of GaN, eV": 3.21, "start": {"iao_charges": {"H293": 0.29, "H294": 0.06, "H295": -0.01, "N185": -0.99}}, "top": {"iao_charges": {"H293": 0.32, "H294": 0.18, "H295": -0.18, "N185": -1.12}}, "end": {"iao_charges": {"H293": 0.06, "H294": 0.29, "H295": -0.01, "N185": -0.99}}}, "ends_in_HSE06": {"start": [{"atom": "H293", "bonds_angstrom": {"N185": 1.02}}, {"atom": "H294", "bonds_angstrom": {"H295": 0.748}}, {"atom": "H295", "bonds_angstrom": {"H294": 0.748}}, {"atom": "N185", "bonds_angstrom": {"H293": 1.02, "Si193": 1.711, "Si199": 1.749}, "bond_angles_degrees": [108.5, 112.6, 136.3]}], "end": [{"atom": "H293", "bonds_angstrom": {"H295": 0.749}}, {"atom": "H294", "bonds_angstrom": {"N185": 1.02}}, {"atom": "H295", "bonds_angstrom": {"H293": 0.749}}, {"atom": "N185", "bonds_angstrom": {"H294": 1.02, "Si193": 1.711, "Si199": 1.749}, "bond_angles_degrees": [108.5, 112.6, 136.3]}]}, "near_atoms_in_HSE06_angstrom": {"start": {"H295": [0.86, -0.04, 0.08], "H294": [0.44, -0.61, 0.33], "H293": [-1.08, 0.38, 1.11], "Ga136": [-1.17, -0.57, -1.5], "H159": [-1.48, -0.82, 0.02], "N185": [-0.95, 1.12, 1.8], "Ga138": [1.1, 1.8, -1.43], "H160": [2.59, -1.14, 0.09], "N261": [1.45, 2.06, 0.45], "N291": [0.0, -1.49, 2.18], "Si193": [0.67, 1.64, 1.91], "H152": [-1.52, 2.26, 0.66], "Ga137": [2.03, -1.31, -1.55], "N121": [0.23, -1.84, -2.07], "N281": [1.85, 0.45, 2.47], "N124": [2.4, 0.5, -2.17], "Si203": [1.52, -1.11, 2.93], "N151": [-2.18, 2.92, 0.23], "Si194": [-1.62, -1.48, 2.93], "Si199": [-2.37, 1.18, 2.82], "N280": [-2.9, -0.44, 2.55], "N286": [0.44, 2.97, 3.06], "N264": [-1.92, 1.93, 4.26]}, "top, those over 0.1 Å from the start": {"H295": [0.0, 0.0, 0.0], "H294": [-0.53, 0.4, 0.62], "H293": [0.04, -0.95, 1.23], "Ga136": [-1.15, -0.66, -1.44], "H159": [-1.58, -1.52, -0.1], "H160": [2.27, -1.18, 0.09]}, "end, those over 0.1 Å from the start": {"H294": [-1.07, 0.38, 1.11], "H293": [0.45, -0.61, 0.34]}}, "in_a_second_code_eV": {"about": "r²SCAN single points on the same structures, over the start and uncorrected.", "VASP 6.6.1": {"top": 1.27, "end": 0.0}, "our DFT code": {"top": 1.27, "end": 0.0}}, "run_times": ["r²SCAN relaxation in our DFT code (292 atoms): 60 s on 16 vCPUs (AMD EPYC).", "r²SCAN single point with a search for lower states in our DFT code (292 atoms): 124 s on 16 vCPUs (AMD EPYC).", "searches for saddles and their ends with a learned potential, and not DFT (294 atoms): 174 s on one shared H100.", "search of the reaction's routes with the learned potential PET-MAD (294 atoms): 1,227 s on 16 vCPUs (AMD EPYC).", "r²SCAN single point in our DFT code (294 atoms): 64 s on 16 vCPUs (Intel Xeon 6975P-C).", "r²SCAN relaxation of a reaction's end in our DFT code, 2 runs (294 atoms): 214 to 245 s each on 16 vCPUs (Intel Xeon).", "r²SCAN elastic band in our DFT code (294 atoms): 3,981 s on 16 vCPUs (Intel Xeon).", "r²SCAN relaxation of a reaction's end in our DFT code, 2 runs (294 atoms): 15 s each on one H100.", "r²SCAN elastic band in our DFT code (294 atoms): 61 s on one H100.", "r²SCAN single point with a search for lower states in our DFT code, 3 runs (294 atoms): 14 to 16 s each on one H100.", "HSE06 relaxation in our DFT code (292 atoms): 520 s on 16 vCPUs (AMD EPYC).", "HSE06 single point with a search for lower states in our DFT code (292 atoms): 599 s on 32 vCPUs (AMD EPYC).", "HSE06 relaxation of a reaction's end in our DFT code, 2 runs (294 atoms): 16 to 23 s each on one H100.", "HSE06 elastic band in our DFT code (294 atoms): 139 s on one H100.", "HSE06 single point with a search for lower states in our DFT code, 3 runs (294 atoms): 39 to 43 s each on one H100.", "HISS single point with a search for lower states in our DFT code, 3 runs (294 atoms): 65 to 81 s each on one H100.", "HISS single point with a search for lower states in our DFT code (292 atoms): 620 s on 32 vCPUs (AMD EPYC).", "RPBE single point with a search for lower states in our DFT code, 3 runs (294 atoms): 12 to 14 s each on one H100.", "RPBE single point with a search for lower states in our DFT code (292 atoms): 113 s on 16 vCPUs (AMD EPYC).", "r²SCAN+rVV10 single point with a search for lower states in our DFT code, 3 runs (294 atoms): 13 to 15 s each on one H100.", "r²SCAN+rVV10 single point with a search for lower states in our DFT code (292 atoms): 159 s on 16 vCPUs (AMD EPYC).", "r²SCAN displacements of hydrogen in our DFT code, 3 runs (294 atoms): 889 to 1,447 s each on 16 vCPUs (Intel Xeon)."]}